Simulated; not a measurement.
{"formula": "AsTe", "space_group": "P-1", "property": "Bader charges", "method": {"name": "r²SCAN+rVV10, with Bader's analysis of the density", "program": "our DFT code", "known_error": "In our tests on over 100 crystals, our DFT code's and VASP's mean charges of an element differed by 0.01 e in the median, and by about 0.3 e at most, in perchlorates, where our DFT code's match a calculation with all the electrons."}, "notes": ["A Bader charge is not an oxidation state: in a salt it's usually smaller, and in an alloy it also counts how the atoms share the space.", "Our own script averages the atoms' charges, and gives any maximum of the density on a bond between two like atoms of a non-metal or metalloid to those atoms.", "Electrons between the atoms, as in an electride, count as an atom's unless the density has a maximum there.", "The values leave out spin–orbit coupling."], "caution": "The crystal's structure or ground state is in some doubt; see the notes after the results.", "values": {"mean_charges_e": {"As": 0.06, "Te": -0.06}, "mean_basin_volumes_Å3": {"As": 23.9, "Te": 38.5}}, "structure": {"cell": {"a": 4.704, "b": 4.575, "c": 6.031, "alpha": 90.27, "beta": 77.63, "gamma": 80.3}, "sites": [["As", "2i", 0.1588, 0.1824, 0.4236], ["Te", "2i", 0.382, 0.2123, 0.7872]], "relaxed_in": "r²SCAN+rVV10", "starting_structure": "a calculated one from the Alexandria database"}, "ground_state": {"method": "r²SCAN+rVV10", "program": "our DFT code", "energy_above_hull_meV_per_atom": 85, "magnetic_order": "none"}, "notes_on_the_results": {"notes": ["The remaining notes are on the crystal's structure and ground state.", "Another structure of this formula, one built by analogy with a form of SbTe, in space group P-3m1, whose strongest bonds, judged by their lengths, form layers, lies 48 meV per atom below the crystal.", "The ground state's bands, in r²SCAN+rVV10, touch or overlap only slightly, and that functional can close a real gap."]}, "run_times": {"this_property": ["Our DFT code, r²SCAN+rVV10 single point with Bader charges (4 atoms, 320 k-points): 26 s on 4 vCPUs (AMD EPYC)."]}}